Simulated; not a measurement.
{"formula": "C14H10O6U", "space_group": "C2/m", "property": "Bader charges", "method": {"name": "r²SCAN+rVV10, with Bader's analysis of the density", "program": "our DFT code", "known_error": "In our tests on over 100 crystals, our DFT code's and VASP's mean charges of an element differed by 0.01 e in the median, and by about 0.3 e at most, in perchlorates, where our DFT code's match a calculation with all the electrons."}, "notes": ["Sites are numbered by element in the order of the structure's list, and are given only where an element's atoms differ by 0.05 e or more.", "A Bader charge is not an oxidation state: in a salt it's usually smaller, and in an alloy it also counts how the atoms share the space.", "Our own script averages the atoms' charges, and gives any maximum of the density on a bond between two like atoms of a non-metal or metalloid to those atoms.", "The values leave out spin–orbit coupling.", "The remaining notes are on the crystal's structure and ground state.", "The gap in r²SCAN+rVV10 is typically 20 to 30% too narrow, by our tests.", "With spin–orbit coupling a gap in r²SCAN+rVV10 is usually too narrow, so it needn't be nearer the real one than the gap without."], "caution": "The crystal's structure or ground state is in some doubt; see the notes after the results.", "values": {"mean_charges_e": {"U": 3.11, "H": 0.07, "C": 0.22, "O": -1.14}, "charges_of_unlike_sites_e": {"C1": 1.67, "C2": -0.01, "C3": -0.03, "C4": -0.03, "C5": -0.03, "O1": -0.91, "O2": -1.26}, "mean_basin_volumes_Å3": {"U": 15.4, "H": 6.0, "C": 9.8, "O": 17.2}}, "structure": {"cell": {"a": 7.046, "b": 17.527, "c": 5.348, "beta": 98.43}, "sites": [["U", "2a", 0, 0, 0], ["H", "4h", 0, 0.431, 0.5], ["H", "8j", 0.1347, 0.2186, 0.8842], ["H", "8j", 0.1372, 0.3608, 0.8844], ["C", "4h", 0, 0.1262, 0.5], ["C", "4h", 0, 0.2105, 0.5], ["C", "4h", 0, 0.3692, 0.5], ["C", "8j", 0.0762, 0.2504, 0.7173], ["C", "8j", 0.0772, 0.3295, 0.7167], ["O", "4i", 0.2492, 0, 0.1166], ["O", "8j", 0.0492, 0.0914, 0.707]], "relaxed_in": "r²SCAN+rVV10", "starting_structure": "a measured one from the Crystallography Open Database"}, "ground_state": {"method": "r²SCAN+rVV10", "program": "our DFT code", "energy_above_hull_meV_per_atom": 181, "magnetic_order": "none"}, "notes_on_the_results": {"notes": ["The basins leave out 3% of the cell, where the density is under 0.001 electrons per bohr³.", "The remaining notes are on the crystal's structure and ground state.", "Its volume ends 7% smaller and its cell's a ends 8% shorter than in the measured structure from which it began. The calculation leaves out thermal and zero-point expansion."]}, "run_times": {"this_property": ["Our DFT code, r²SCAN+rVV10 single point with Bader charges (31 atoms, 135 k-points): 17 s on 16 vCPUs (AMD EPYC)."]}}